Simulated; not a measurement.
{"formula": "VHSe2", "space_group": "R3m", "property": "refractive index and optical absorption", "method": {"name": "r²SCAN+rVV10 by independent particles, moved to HSE06's gap, without excitons, local fields, phonons or spin–orbit coupling", "program": "dft", "known_error": "In our tests on 54 crystals with direct gaps over 1.2 eV, it missed the refractive index measured below the gap by 3% on average, while Abbe numbers were about a quarter too high, and absorption near the edge was often only half the measured."}, "notes": ["Local fields would lower the index and the absorption most for light polarised perpendicular to its layers. In our tests on four layered semiconductors, that index less the one within the layers was 0.2 to 0.6 too high, so a large birefringence may be half the real one, and a small one many times too small or of the wrong sign.", "The onsets share the error of HSE06's gap. We have no test on such crystals, and in our tests on other compounds of early transition metals HSE06 was usually wider than the measured gap, mostly an edge of absorption, by 0.4 to 1.0 eV.", "Coordinates of k are in the reciprocal axes of the conventional cell."], "caution": "The crystal's structure or ground state is in some doubt; see the notes after the results.", "values": {"refractive_index_at_long_wavelengths": 3.6, "electronic_permittivity": 12.9, "refractive_index_at_589_nm": 4.39, "refractive_index_at_589_nm_by_polarisation": {"across c": 4.71, "along c": 3.69}, "birefringence_at_long_wavelengths": 0.535, "birefringence_at_589_nm": 1.022, "abbe_number": null, "onset_of_direct_absorption_at_1_per_μm_eV": 2.37, "onset_above_band_gap_eV": 0.96, "onset_of_direct_absorption_at_10_per_μm_eV": 2.46, "direct_absorption_at_589_nm_per_μm": 0, "efficiency_of_an_ideal_solar_cell_0.5_μm_thick_by_direct_absorption_percent": 7.8}, "structure": {"cell": {"a": 3.245, "c": 19.875}, "sites": [["V", "3a", 0, 0, 0], ["H", "3a", 0, 0, 0.3331], ["Se", "3a", 0, 0, 0.5822], ["Se", "3a", 0, 0, 0.751]], "relaxed_in": "r²SCAN+rVV10", "starting_structure": "a calculated one from the Alexandria database"}, "ground_state": {"method": "r²SCAN+rVV10", "program": "dft", "energy_above_hull_meV_per_atom": 30, "magnetic_order": "none"}, "notes_on_the_results": {"notes": ["Every transition is moved up by 0.57 eV, which makes the least direct gap 2.37 eV, as in HSE06. The band gap in HSE06 is 1.41 eV, and without phonons nothing is absorbed between the two.", "The transition across r²SCAN+rVV10's least direct gap, at a point near k = (0.19, 0.19, 0), is allowed: its Kane energy 2|p|²/m is 1.10 eV, as a mean over polarisations (1.6 across c and 0.17 along c).", "The polarisations' onsets lie close together: their spread, from where one reaches 1 per μm to where all do, is 0.04 eV.", "Up to 9 eV, the mean ε₂, smoothed by 0.1 eV, has peaks of 20 at 2.9 eV and 25 at 3.9 eV.", "The mean index rises by 1.4169 from 656 to 486 nm, for an Abbe number of 2.4, which doesn't count, since the crystal absorbs at or near those wavelengths.", "Sunlight (AM1.5G) offers 32.7 mA/cm² above the band gap of 1.41 eV, of which a film 500 nm thick on a mirror, with no reflection at its front, absorbs 7.9 by direct transitions. With only the radiative loss of a perfect absorber with that gap, a film's efficiency would be 7.8%. With so indirect a gap a real film also absorbs with a phonon's help, as silicon does, and could be far more efficient.", "The remaining notes are on the crystal's structure and ground state.", "At its size, the gap in r²SCAN+rVV10 is typically 20 to 40% too narrow, by our tests, and can be under half the real one."]}, "run_times": {"this_property": ["HSE06 single point with band energies (4 atoms, 432 k-points, bands at 7 k-points): 26 s on 16 vCPUs (AMD EPYC).", "HSE06 single point (4 atoms, 432 k-points): 12 s on 16 vCPUs (AMD EPYC).", "r²SCAN+rVV10 single point with independent-particle optics (4 atoms, 578 k-points, 289-point k-mesh for the optics, 42 bands, k·p interpolation between the k-points): 23 s on 4 vCPUs (AMD EPYC).", "r²SCAN+rVV10 single point with independent-particle optics (4 atoms, 578 k-points, 1 k-point for the optics, 12 empty bands): 17 s on 4 vCPUs (AMD EPYC).", "Together these used 13 vCPU-minutes."]}}